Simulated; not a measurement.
{"formula": "Mn2CrAl", "space_group": "Fm-3m", "property": "relaxed structure and formation energy", "method": {"name": "r²SCAN", "program": "dft", "known_error": "On magnetic metals in our tests, it missed measured formation enthalpies by 0.08 eV per atom and volumes by 2% on average. Its competing phases and elements may have used any of our builds. Put on one zero, their energies agreed within 0.13 meV per atom in nine of ten, but about one magnetic run in fifty ended in another state."}, "notes": ["The hull is built from a list of measured and predicted phases of these elements, in the same method. Most of those were relaxed by a learned potential and then loosely by DFT, which in a few left the potential's cell as it was.", "In our tests the cohesive energies of 22 transition metals missed by 0.4 eV per atom on average, and a compound carries its elements' errors in proportion.", "The states at the Fermi level are averaged over about 0.1 eV.", "Our list of phases has no other structure of this formula, so none was compared.", "The relaxed crystal is itself among the listed phases, one from the Materials Project.", "r²SCAN puts the magnetic metals Cr, Fe and Co too low in energy beside many of their compounds, so one that has been made can seem unstable, most of all where that element is among its competing phases. In our tests, the formation energies of CoSb, Co₂P, Zr₂Co, HfCo₂, FeGe, FeSi and Cr₃Si lay about 0.1 to 0.2 eV per atom above measured ones, but those of Pt's alloys with Cr or Fe (CrPt₃, FePt, FePt₃ and Fe₃Pt) lay about as far below.", "r²SCAN can give a metal moments that are too large, or that the real one lacks, and can choose the wrong order.", "r²SCAN's large moments on Mn made several metals' volumes over 5% too large in our tests."], "structure": {"cell": {"a": 6.139}, "sites": [["Mn", "8c", 0.25, 0.25, 0.25], ["Cr", "4a", 0, 0, 0], ["Al", "4b", 0.5, 0.5, 0.5]], "relaxed_in": "r²SCAN", "before_relaxation": {"source": "a calculated one from the Materials Project", "space_group": "Fm-3m", "cell": {"a": 6.143}, "sites": [["Mn", "8c", 0.25, 0.25, 0.25], ["Cr", "4a", 0, 0, 0], ["Al", "4b", 0.5, 0.5, 0.5]]}}, "values": {"formation_energy_eV_per_atom": -0.176, "energy_above_hull_meV_per_atom": 0, "cohesive_energy_eV_per_atom": 3.56, "band_gap_eV": 0.0, "states_at_fermi_level_per_eV_per_atom": 0.7, "unenhanced_sommerfeld_coefficient_mJ_per_K2_per_mol_of_atoms": 1.66, "density_g_per_cm3": 5.42, "volume_Å3_per_atom": 14.46, "magnetic_order": "ferrimagnetic", "kind_of_order_is_decided_in_this_method": true, "net_moment_μB_per_formula_unit": 4.38, "dimensions_of_bonding": 3, "is_polar": false, "nearest_neighbours_Å": {"Mn–Al": 2.66, "Mn–Cr": 2.66}, "neighbours": {"Mn": "4 Cr at 2.66 Å, 4 Al at 2.66 Å and 6 Mn at 3.07 Å", "Cr": "8 Mn at 2.66 Å and 6 Al at 3.07 Å", "Al": "8 Mn at 2.66 Å and 6 Cr at 3.07 Å"}, "lowest_mixture_of_other_formulas": [{"formula": "Mn3Al", "space_group": "I4/mmm", "share_of_atoms": 0.5, "formation_energy_eV_per_atom": -0.186, "structure_is_from": "our own calculations"}, {"formula": "MnAl", "space_group": "P4/mmm", "share_of_atoms": 0.25, "formation_energy_eV_per_atom": -0.324, "structure_is_from": "the Materials Project"}, {"formula": "Cr", "share_of_atoms": 0.25}], "energy_above_that_mixture_meV_per_atom": -2}, "notes_on_the_results": {"notes": ["DFT reaches this structure both by itself and after a learned potential has taken the relaxation's first steps. No distortion of lower symmetry was looked for, except any that an order of spins or orbitals brings, so the crystal may be unstable against one.", "The formation energy is relative to antiferromagnetic δ-Mn (lower in r²SCAN than its usual form), antiferromagnetic bcc Cr and fcc Al."]}, "run_times": {"relaxation_and_ground_state": ["The learned potential PET-OMat, first guess at the structure, which DFT may not use (4 atoms): 7 s on 4 vCPUs (AMD EPYC).", "r²SCAN single point (4 atoms, 6×6×6 k-mesh, spin-polarised): 11 s on 4 vCPUs (Intel Xeon).", "r²SCAN relaxation, 3 runs (4 atoms, spin-polarised): from 7 s (9×9×9 k-mesh, 2 steps) to 15 s (9×9×9 k-mesh, 8 steps) on 4 vCPUs (Intel Xeon), summing to 30 s.", "r²SCAN relaxation, 4 runs (spin-polarised): from 4 s (4 atoms, 15×15×15 k-mesh, 2 steps) to 27 s (8 atoms, 360 k-points, 18 steps) on 16 vCPUs, summing to 44 s.", "r²SCAN single point, 9 runs (spin-polarised): from 5 s (4 atoms, 1,024 k-points, light settings) to 14 s (8 atoms, 512 k-points, light settings) on 4 vCPUs (Intel Xeon), summing to 84 s.", "r²SCAN single point (8 atoms, 800 k-points, spin-polarised): 6 s on 16 vCPUs (AMD EPYC).", "r²SCAN single point with band energies (4 atoms, 15×15×15 k-mesh, bands at 132 k-points, spin-polarised): 19 s on 4 vCPUs (Intel Xeon).", "Together these used 23 vCPU-minutes."]}}